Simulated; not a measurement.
{"fragment": "MoO2", "formula": "MoO2", "face": "tetragonal MoSi₂(112)", "about": "Part of a network of reactions for the thermal atomic layer deposition of MoSi2 on itself. The slab was cut from the crystal at rev-vdW-DF2's lattice (a = 3.215, c = 7.867 Å), and is 8.3 Å thick, with its lowest 57% of atoms held and Si outermost. In rev-vdW-DF2 it had the lowest surface energy of 19 endings of 9 low-index faces that aren't polar, each in its smallest cell, at chemical potentials midway between those of the film's equilibria with its two neighbouring solids. In rev-vdW-DF2's tests of this slab with Cl, CO and an adatom, a finer k-mesh than the energies' moved an energy of adsorption by up to 0.02 eV (1.8%), a wider cell (where the site was the same) by 0.03 eV (2.3%), and more held layers by 0.09 eV (7.4%), where the percentages are of those energies' mean size. Its outer atoms shift off their symmetric places, in patterns that lie within 0.02 eV a cell of one another. The film is taken to be this form of the crystal, though it may grow in another, or be amorphous.", "method": "Plane-wave PAW DFT. rev-vdW-DF2 made the structures and vibrations, from starts that learned potentials proposed, and r²SCAN+rVV10, optB88-vdW and RPBE are single points on those structures. optB88-vdW is close kin to rev-vdW-DF2, so their agreement shows little, and RPBE has no dispersion, so it binds large fragments too weakly. A star marks what is adsorbed. Each fragment is alone in its cell on a clean face, where a film that grows is crowded and rough. Energies are electronic, with no zero-point energy unless they say so. The slab is Mo24Si60, with its lowest 48 atoms held, in a cell of 1.24 nm² by 22.5 Å, with a dipole correction. Its k-mesh is 2×2 shifted for structures and 3×3 for energies, which are extrapolated from a Gaussian smearing of 0.2 eV. Each energy had a search for lower electronic states. rev-vdW-DF2's also tested for a magnet, and the other methods have spin only where it found one. Free molecules and solids were relaxed in rev-vdW-DF2 too, in cells and meshes of their own, and each method has one cutoff for them and the slab. Atoms count as bonded within 1.22 times the sum of their covalent radii plus 0.1 Å, and hollows of different stacking aren't told apart. Wavenumbers are with the slab held still, so by the reduced mass the stretch of a bond to one of its atoms is too low, by up to about half where that atom is much the lighter.", "search": "The learned potential PET-MAD relaxed 112 starts, which were made by docking it at random sites. It then tried 64 changes to the lowest. Another learned potential relaxed 144 more starts. DFT relaxed 2 of the proposed structures.", "known_errors": ["Against 9 binding energies of H, O and small molecules on Ru, Rh and Ir, derived from measurements, the mean absolute error was 0.33 eV (29% of the mean size) in rev-vdW-DF2, 0.49 (43%) in r²SCAN+rVV10, 0.33 (29%) in optB88-vdW and 0.29 (25%) in RPBE. In rev-vdW-DF2, all of them were too strong. RPBE's error is mostly that of NH₃ and two alkanes, which it binds too weakly or not at all. In rev-vdW-DF2, 7 differences between them of over 0.2 eV (0.61 on average) were 25% off, and 100% had the right sign. So rev-vdW-DF2 missed our pass mark (0.2 eV and 25%, with differences under 50% off and 85% right in sign). Trends between faces are barely tested. No measured case had a halogen, a precursor or a large ligand, or was on Mo or a compound.", "In all 26 whole reactions that were checked against tabulated enthalpies (of metal halides, carbonyls and RuO₄), all four methods put the way from the gaseous precursor to the film too far uphill, by a mean 1.6 to 1.9 eV a molecule (47% to 57% of the mean size). Their spread doesn't show this error, and how it's shared among the steps is unknown.", "A random 75 early fragments were searched again, about three times as hard and from another seed. In rev-vdW-DF2 that found a state over 0.1 eV lower (3% of a mean formation energy) in 6 of them, by at most 0.8 eV. The larger ones among them had had about 50 to 65 starts on PET-MAD, where later ones have 112."], "first_starts_that_became_something_else_on_PET-MAD": {"MoO* + O*": 3}, "adsorption_energy_eV": {"reaction": "MoO2(g) → MoO2*", "unpaired_electrons_in_the_gas": 2, "rev-vdW-DF2": -6.07, "r²SCAN+rVV10": -6.49, "optB88-vdW": -5.97, "RPBE": -5.01, "range": "1.48 eV, 25% of their mean size (0.52 eV without RPBE)", "signs": "agree"}, "formation_energy_eV": {"reaction": "Mo(solid) + 2 H2O(g) → MoO2* + 2 H2(g)", "rev-vdW-DF2": -1.8, "r²SCAN+rVV10": -2.05, "optB88-vdW": -2.0, "RPBE": -1.42, "range": "0.63 eV, 35% of their mean size (0.25 eV without RPBE)", "signs": "agree"}, "desorption": {"about": "Whole, by detailed balance with an ideal gas, assuming that every collision sticks with no barrier, on 15 sites a nm². It may react sooner. The adsorbate's atoms vibrate harmonically on a rigid slab, with imaginary modes and those under 50 cm⁻¹ raised to that, which understates the entropy of what is loosely bound.", "°C": [200, 300, 400], "rev-vdW-DF2_zero_point_change_on_adsorbing_eV": 0.05, "free_energy_of_adsorption_at_10_Pa_eV": {"rev-vdW-DF2": [-4.61, -4.32, -4.03], "r²SCAN+rVV10": [-5.03, -4.74, -4.45], "optB88-vdW": [-4.51, -4.22, -3.93], "RPBE": [-3.55, -3.26, -2.97]}, "log10_rate_constant_per_s": {"rev-vdW-DF2": [-45.2, -34.1, -26.4], "r²SCAN+rVV10": [-49.7, -37.8, -29.5], "optB88-vdW": [-44.2, -33.3, -25.7], "RPBE": [-33.9, -24.8, -18.4], "range": [15.8, 13.0, 11.1], "range_without_RPBE": [5.5, 4.5, 3.8]}}, "in_rev-vdW-DF2": {"bonded": "Mo to 2 Mo and 5 Si; O to 1 Si (×2)", "bonds_to_the_slab_Å": {"Mo1–Si(s)": [2.56, 2.57, 2.57, 2.77, 2.77], "Mo1–Mo(s)": [3.29, 3.3], "O2–Si(s)": [1.7], "O3–Si(s)": [1.7]}, "own_bonds_Å": {"Mo1–O2": 1.93, "Mo1–O3": 1.93}, "bader_charge_e": -1.59, "bader_charges_e": {"Mo1": 1.02, "O2": -1.31, "O3": -1.31}, "work_function_eV": {"clean": 4.58, "with_it": 4.72}, "d_band_centre_of_the_bonded_atoms_when_clean_eV": -0.28, "moment_of_the_cell_μB": 0.7, "largest_move_of_a_slab_atom_Å": 0.43, "wavenumbers_cm-1": "104 148 188 191 239 464 488 590 592", "poses_and_their_eV_above_it_on_the_structures_mesh": [["Mo to 2 Mo and 5 Si; O to 1 Si (×2)", 0.0], ["Mo to 1 Mo and 3 Si; O to 1 Si (×2)", 0.21]], "structure_Å": "Mo1 0.00 0.00 0.83; O2 -1.61 0.79 1.54; O3 0.80 -1.61 1.54; Si(s) 0.07 0.07 -1.72; Mo(s) -0.70 2.51 -1.19; Mo(s) 2.52 -0.71 -1.19; Si(s) -1.55 -1.56 -0.50; Si(s) 1.63 1.61 -0.32; Si(s) -2.43 1.09 0.08; Si(s) 1.10 -2.43 0.08"}, "run_times": ["a search for a fragment's poses with the learned potential PET-MAD (87 atoms): 729 s on 16 vCPUs (AMD EPYC).", "relaxations with a learned potential, and not DFT (87 atoms): 29 s on one shared H100.", "rev-vdW-DF2 relaxation of a slab, 3 runs (84 to 87 atoms): 23 to 160 s each on 16 vCPUs (AMD EPYC).", "rev-vdW-DF2 single point on a slab, with a search for lower electronic states, 3 runs (84 to 87 atoms): 14 to 166 s each on 16 vCPUs (AMD EPYC).", "r²SCAN+rVV10 single point on a slab, with a search for lower electronic states, 2 runs (84 to 87 atoms): 67 to 284 s each on 16 vCPUs (AMD EPYC).", "optB88-vdW single point on a slab, with a search for lower electronic states, 2 runs (84 to 87 atoms): 36 to 177 s each on 16 vCPUs (AMD EPYC).", "RPBE single point on a slab, with a search for lower electronic states, 2 runs (84 to 87 atoms): 15 to 107 s each on 16 vCPUs (AMD EPYC).", "rev-vdW-DF2 force constants of an adsorbate by finite differences in the DFT code (87 atoms): 448 s on 16 vCPUs (AMD EPYC)."]}